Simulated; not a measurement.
{"formula": "SrCaB2O5", "space_group": "Pbca", "property": "refractive index and optical absorption", "method": {"name": "r²SCAN by independent particles, moved to HSE06's gap, without excitons, local fields, phonons or spin–orbit coupling", "program": "dft", "known_error": "In our tests on 54 crystals with direct gaps over 1.2 eV, it missed the refractive index measured below the gap by 3% on average, while Abbe numbers were about a quarter too high, and absorption near the edge was often only half the measured."}, "notes": ["The onsets share the error of HSE06's gap. In our tests on 19 crystals other than halides to which it gave over 6 eV, HSE06 missed the measured gap, mostly an edge of absorption, by 0.65 eV on average, and was usually too narrow.", "The remaining notes are on the crystal's structure and ground state.", "The gap in r²SCAN is typically 20 to 30% too narrow, by our tests."], "values": {"refractive_index_at_long_wavelengths": 1.65, "electronic_permittivity": 2.72, "refractive_index_at_589_nm": 1.66, "refractive_index_at_589_nm_by_polarisation": {"along a": 1.67, "along b": 1.68, "along c": 1.64}, "birefringence_at_long_wavelengths": 0.032, "birefringence_at_589_nm": 0.033, "abbe_number": 66, "onset_of_direct_absorption_at_1_per_μm_eV": 7.23, "onset_above_band_gap_eV": 0.67, "onset_of_direct_absorption_at_10_per_μm_eV": 7.98, "direct_absorption_at_589_nm_per_μm": 0, "efficiency_of_an_ideal_solar_cell_0.5_μm_thick_by_direct_absorption_percent": 0.0}, "structure": {"cell": {"a": 5.86, "b": 12.705, "c": 12.147}, "sites": [["Sr", "8c", 0.1131, 0.0845, 0.1205], ["Ca", "8c", 0.122, 0.2377, 0.868], ["B", "8c", 0.1188, 0.1756, 0.6108], ["B", "8c", 0.1236, 0.5128, 0.8793], ["O", "8c", 0.0032, 0.7298, 0.8124], ["O", "8c", 0.0879, 0.066, 0.6017], ["O", "8c", 0.1071, 0.0831, 0.3307], ["O", "8c", 0.1779, 0.0591, 0.911], ["O", "8c", 0.2271, 0.7249, 0.5447]], "relaxed_in": "r²SCAN", "starting_structure": "a guess, made by putting other elements into another crystal's structure, and relaxing or resizing it with learned potentials"}, "ground_state": {"method": "r²SCAN", "program": "dft", "energy_above_hull_meV_per_atom": 0, "magnetic_order": "none"}, "notes_on_the_results": {"notes": ["Every transition is moved up by 1.11 eV, which makes the least direct gap 6.56 eV, as in HSE06. That is also its band gap.", "The transition across r²SCAN's least direct gap, at Γ, is weak: its Kane energy 2|p|²/m is 0.02 eV, as a mean over polarisations (0.07 along a, 0.00 along b and 0.00 along c). The first transition at that point whose mean Kane energy is 1 eV or more lies 0.69 eV higher.", "Direct absorption that is under 1 per μm, but can still matter in a thick piece, begins at the least direct gap of 6.56 eV.", "Some polarisation reaches 1 per μm at 7.05 eV, and at 7.33 eV all of them do, a spread of 0.28 eV. By axis, it is first reached at 7.33 eV along a, 7.26 eV along b and 7.05 eV along c.", "Up to 14 eV, the mean ε₂, smoothed by 0.1 eV, has a peak of 3.5 at 10.1 eV."]}, "run_times": {"this_property": ["HSE06 single point with band energies (72 atoms, 8 k-points, bands at 4 k-points): 70 s on 32 vCPUs (Intel Xeon).", "r²SCAN single point with independent-particle optics (72 atoms, 24 k-points, 12-point k-mesh for the optics, 504 bands, k·p interpolation between the k-points): 1.7 min on 16 vCPUs (AMD EPYC).", "r²SCAN single point with independent-particle optics (72 atoms, 24 k-points, 1 k-point for the optics, 208 empty bands): 43 s on 16 vCPUs (AMD EPYC).", "Together these used 76 vCPU-minutes."]}}